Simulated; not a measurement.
{"formula": "Ba6IrPd2Au", "space_group": "R3", "property": "Mössbauer parameters", "of": {"nucleus": "197Au"}, "method": {"name": "r²SCAN", "program": "dft", "known_error": "Those of linear gold(I) were 11 to 38% too small, and those of square-planar gold(III) up to 1.9 mm/s off, most of all where the measured one is near zero. These runs use the DFT code's usual PAW data, as the ground state did."}, "notes": ["The hyperfine field rests on the calculated magnetic order, leaves out its orbital and dipolar parts, which can be as large, and isn't given as a value. It has hardly been tested at this nucleus, and may be several times off.", "Spin–orbit coupling is left out, which can move the gradients at and beside Ir and Au. In our tests it moved some heavy elements' by next to nothing, and Bi's in Bi₂Se₃ by over half.", "The gradients are those of the magnetic state, whose order, uneven filling of the orbitals or slight distortion can give a site a gradient or an asymmetry that the structure's symmetry forbids.", "The line was fitted to shifts from −1.47 to +2.45 mm/s, so one outside that range may be further off."], "caution": "The crystal's structure or ground state is in some doubt; see the notes after the results.", "values": {"sites": {"Au": {"isomer_shift_mm_per_s": null, "quadrupole_splitting_mm_per_s": -0.85, "Vzz_1e21_V_per_m2": -8.03, "asymmetry": 0, "Vzz_axis": "along c", "contact_hyperfine_field_T": null}}}, "structure": {"cell": {"a": 7.868, "c": 22.415}, "sites": [["Ba", "9b", 0.0051, 0.326, 0], ["Ba", "9b", 0.0083, 0.6963, 0.8408], ["Ir", "3a", 0, 0, 0.9241], ["Pd", "3a", 0, 0, 0.2529], ["Pd", "3a", 0, 0, 0.7461], ["Au", "3a", 0, 0, 0.4246]], "relaxed_in": "r²SCAN", "starting_structure": "a calculated one from the Alexandria database"}, "ground_state": {"method": "r²SCAN", "program": "dft", "energy_above_hull_meV_per_atom": 57, "magnetic_order": "ferromagnetic", "kind_of_order_is_decided_in_this_method": false}, "notes_on_the_results": {"notes": ["The parameters are for atoms at rest. Velocities are for the γ ray of 77.3 keV. The splitting has the sign of eQVzz, for the ground level's tabulated quadrupole moment Q of +547 mb (Stone, IAEA, INDC(NDS)-0833, 2021).", "At Au the isomer shift comes out as +8.53 mm/s.", "At Au the calculation gives a contact hyperfine field of +18.8 T, counted as positive along the crystal's net spin moment.", "By Löwdin's projections in the DFT code, Au's d orbitals hold 9.74 electrons, and dxy + dx²−y² − (dxz + dyz)/2 − dz² is 0.00, with z along the axis of Vzz. These counts move charge from anions to cations, so they compare only between sites with like neighbours, and to about 0.03 electron. A positive imbalance makes Vzz more positive, but uneven p orbitals, which aren't counted, often outweigh it.", "The isomer shift is against a source in Pt, from the density at the nucleus by a straight line that is fitted to the measured shifts of 12 sites. It misses those by nearly a fifth of their range, so the shift isn't given as a value.", "The remaining notes are on the crystal's structure and ground state.", "The magnetic order is undecided, since no order with opposed spins was tried. DFT often gives a metal weak moments that the real one lacks, so this one's may not be real."]}, "run_times": {"this_property": ["r²SCAN single point with electric field gradients (10 atoms, 11×11×11 k-mesh, spin-polarised): 3.8 min on 16 vCPUs (Intel Xeon).", "r²SCAN single point with electric field gradients on a coarser k-mesh as a check (10 atoms, 448 k-points, spin-polarised): 1.8 min on 16 vCPUs (Intel Xeon).", "r²SCAN single point (10 atoms, 245 k-points, spin-polarised): 1.8 min on 16 vCPUs (AMD EPYC).", "Together these used 2.0 vCPU-hours."]}}